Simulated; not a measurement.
{"formula": "SrNb2O6", "space_group": "C2/m", "property": "orbital make-up of the electronic states", "method": {"name": "r²SCAN, with Löwdin's projections of the states", "program": "our DFT code", "known_error": "In our tests on 61 crystals, our DFT code and VASP agreed within 0.05 eV on a centre and 1 point on a share nine times in ten, but another choice of orbitals often changes a share by 10 to 60% of itself, and typically moves a centre by 0.1 eV, or by 0.3 for an early metal's d and 0.7 for a metal's p."}, "notes": ["Our DFT code projects the states on free atoms' orbitals, made orthogonal by Löwdin's method, and our own script averages over energy, so counts and shares are approximate.", "A shell's centre is the mean energy of the middle 80% of its filled states, over all its element's atoms, and its marks are the means around their 10% and 90% points. Its count includes its share of the bonds, so a formally empty shell has one too.", "What a shell has below the lowest energy that is counted, as in the 2s bands of N, O and F, is left out, so its count can be short.", "Energies are from the valence-band top, and states are counted down to −12 eV. A shell may have gaps between its marks, so its centre is a mean and needn't be a level. Weight in a distant band can pull a mark far out, and the centre too.", "The shares of the highest filled and the lowest empty state are means over any states that are degenerate with them. Those within 0.3 eV can differ, since a flatter band nearby can outweigh that state.", "The rest of the states lies in shells that aren't named, such as most elements' outer s, or in no orbital, as between the atoms. Most metals' empty p shells aren't projected on, so their neighbours' counts and shares take in part of that weight.", "The empty d shell of Sr is projected on for the shares, and not for the counts.", "The d shell of Sr is wide enough to take in part of the neighbours' states, so its weight in the filled states can be too high.", "The remaining notes are on the crystal's structure and ground state.", "In a wide-gap oxide of Ti, V, Nb, Ta, Mo or W, the gap in r²SCAN is typically 0 to 15% below the measured edge of absorption, by our tests."], "structure": {"cell": {"a": 9.989, "b": 3.868, "c": 7.539, "beta": 114.58}, "sites": [["Sr", "2a", 0, 0, 0], ["Nb", "4i", 0.1776, 0, 0.6214], ["O", "4i", 0.0153, 0, 0.6775], ["O", "4i", 0.3, 0, 0.4342], ["O", "4i", 0.3266, 0, 0.8626]], "relaxed_in": "r²SCAN", "starting_structure": "a calculated one from the Alexandria database"}, "values": {"filled_shells": {"Nb 4d": {"electrons_per_atom": 2.5, "centre_eV": -3.05, "lower_mark_eV": -4.4, "upper_mark_eV": -1.5}, "O 2p": {"electrons_per_atom": 4.9, "centre_eV": -1.74, "lower_mark_eV": -3.9, "upper_mark_eV": -0.3}}, "shares_within_0.3_eV_of_the_valence_band_top_percent": {"O 2p": 96, "Sr 4d": 1, "Nb 4d": 1, "the rest": 2}, "shares_within_0.3_eV_of_the_conduction_band_bottom_percent": {"Nb 4d": 80, "O 2p": 16, "Sr 4d": 2, "the rest": 2}, "shares_of_the_highest_filled_state_percent": {"O 2p": 97, "the rest": 2}, "shares_of_the_lowest_empty_state_percent": {"Nb 4d": 83, "O 2p": 13, "Sr 4d": 4, "the rest": 1}}, "ground_state": {"method": "r²SCAN", "program": "our DFT code", "energy_above_hull_meV_per_atom": 23, "magnetic_order": "none"}, "notes_on_the_results": {"notes": ["The remaining notes are on the crystal's structure and ground state.", "The crystal lies 23 meV per atom above another structure of this formula, a measured one (COD 1530911) in space group P2_1/c."]}, "run_times": {"this_property": ["Our DFT code, r²SCAN single point with density of states, 2 runs (9 atoms, 8×8×8 k-mesh, 16×16×16 k-mesh for the density of states): 26 to 40 s each on 16 vCPUs (AMD EPYC).", "Of these, the runs added for the analysis of the shells (methods run: r²SCAN) used 11 vCPU-minutes.", "Of these, the runs added for the analysis of the band edges (methods run: r²SCAN) used 6.9 vCPU-minutes.", "A calculation may also rest on runs that weren't added for it."]}}